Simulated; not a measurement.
{"formula": "Mn2Sb3Te", "space_group": "Pm", "property": "relaxed structure and formation energy", "method": {"name": "r²SCAN", "program": "dft", "known_error": "On magnetic metals in our tests, it missed measured formation enthalpies by 0.08 eV per atom and volumes by 2% on average. Its competing phases and elements may have used any of our builds. Put on one zero, their energies agreed within 0.13 meV per atom in nine of ten, but about one magnetic run in fifty ended in another state."}, "notes": ["A learned potential took the relaxation's first steps, and DFT finished it. No distortion of lower symmetry was looked for, except any that an order of spins or orbitals brings, so the crystal may be unstable against one.", "The values with spin–orbit coupling rest on a further run, with no atom moved and the spins started along c. All the others leave it out.", "The hull is built from a list of measured and predicted phases of these elements, in the same method. Most of those were relaxed by a learned potential and then loosely by DFT, which in a few left the potential's cell as it was.", "In our tests the cohesive energies of 22 transition metals missed by 0.4 eV per atom on average, and a compound carries its elements' errors in proportion.", "The states at the Fermi level are averaged over about 0.1 eV.", "A label such as Mn1 counts that element's sites, in the structure's order.", "Our list of phases has no other structure of this formula, so none was compared.", "r²SCAN can give a metal moments that are too large, or that the real one lacks, and can choose the wrong order.", "r²SCAN's large moments on Mn made several metals' volumes over 5% too large in our tests."], "caution": "Some of these results are doubtful; see the notes after them.", "structure": {"cell": {"a": 5.606, "b": 3.991, "c": 6.818, "beta": 89.47}, "sites": [["Mn", "1a", 0, 0, 0], ["Mn", "1b", 0.4921, 0.5, 0.4935], ["Sb", "1a", 0.1906, 0, 0.6275], ["Sb", "1a", 0.7976, 0, 0.3691], ["Sb", "1b", 0.7086, 0.5, 0.8543], ["Te", "1b", 0.3039, 0.5, 0.1232]], "relaxed_in": "r²SCAN", "before_relaxation": {"source": "a calculated one from the Open Quantum Materials Database", "space_group": "Pm", "cell": {"a": 5.8, "b": 3.405, "c": 6.638, "beta": 90.56}, "sites": [["Mn", "1a", 0, 0, 0], ["Mn", "1b", 0.4932, 0.5, 0.4955], ["Sb", "1a", 0.1942, 0, 0.6394], ["Sb", "1a", 0.7962, 0, 0.3563], ["Sb", "1b", 0.7031, 0.5, 0.8457], ["Te", "1b", 0.2987, 0.5, 0.1367]]}}, "values": {"formation_energy_eV_per_atom": -0.176, "energy_above_hull_meV_per_atom": 105, "cohesive_energy_eV_per_atom": 2.9, "band_gap_eV": 0.0, "states_at_fermi_level_per_eV_per_atom": 0.39, "unenhanced_sommerfeld_coefficient_mJ_per_K2_per_mol_of_atoms": 0.92, "density_g_per_cm3": 6.56, "volume_Å3_per_atom": 25.43, "magnetic_order": "antiferromagnetic", "kind_of_order_is_decided_in_this_method": false, "net_moment_μB_per_formula_unit": 0.0, "formation_energy_with_spin_orbit_eV_per_atom": -0.175, "band_gap_with_spin_orbit_eV": 0.0, "states_at_fermi_level_with_spin_orbit_per_eV_per_atom": 0.39, "dimensions_of_bonding": 3, "is_polar": true, "nearest_neighbours_Å": {"Mn–Sb": 2.75, "Mn–Te": 2.75}, "neighbours": {"Mn1": "4 Sb (2 at 2.75 and 2 at 2.77 Å) and 2 Te at 2.76 Å", "Mn2": "1 Te at 2.75 Å and 5 Sb (1 at 2.75, 2 at 2.76 and 2 at 2.77 Å)", "Sb1": "3 Mn (1 at 2.75 and 2 at 2.77 Å) and 1 Sb at 2.83 Å", "Sb2": "3 Mn (1 at 2.75 and 2 at 2.76 Å) and 1 Sb at 2.83 Å", "Sb3": "3 Mn (1 at 2.75 and 2 at 2.77 Å) and 1 Te at 2.90 Å [1 more Te at 3.82 Å]", "Te": "3 Mn (1 at 2.75 and 2 at 2.76 Å) and 1 Sb at 2.90 Å [TeMn₃Sb tetrahedron, angles 93 to 122°]"}, "shortest_distances_of_other_pairs_Å": {"Mn–Mn": 3.99}, "lowest_mixture_of_other_formulas": [{"formula": "MnSb", "space_group": "P6_3/mmc", "share_of_atoms": 0.333, "formation_energy_eV_per_atom": -0.235, "structure_is_from": "the Materials Project"}, {"formula": "MnTe", "space_group": "P4/nmm", "share_of_atoms": 0.333, "formation_energy_eV_per_atom": -0.607, "structure_is_from": "our own calculations"}, {"formula": "Sb", "share_of_atoms": 0.333}], "energy_above_that_mixture_meV_per_atom": 105}, "notes_on_the_results": {"notes": ["The formation energy is relative to antiferromagnetic δ-Mn (lower in r²SCAN than its usual form), rhombohedral Sb and trigonal Te.", "The MnTe in the mixture lies 49 meV per atom below its usual form, which is in space group P6_3/mmc (COD 1537607).", "The magnetic order is undecided, since the lowest states are too close to rank with confidence."]}, "run_times": {"relaxation_and_ground_state": ["The learned potential PET-OMat, first guess at the structure, which DFT may not use (6 atoms): 10 s on 4 vCPUs (AMD EPYC).", "r²SCAN single point, 11 runs (6 atoms, spin-polarised): from 16 s (72 k-points) to 31 s (240 k-points, light settings) on 4 vCPUs (AMD EPYC), summing to 4.2 min.", "r²SCAN single point, 19 runs (spin-polarised): from 10 s (12 atoms, 100 k-points, light settings) to 32 s (24 atoms, 56 k-points, light settings) on 16 vCPUs (AMD EPYC), summing to 5.7 min.", "r²SCAN relaxation, 4 runs (spin-polarised): from 18 s (6 atoms, 240 k-points, 5 steps) to 46 s (12 atoms, 140 k-points, 6 steps) on 16 vCPUs (AMD EPYC), summing to 2.3 min.", "r²SCAN single point with band energies (12 atoms, 288 k-points, bands at 211 k-points, spin-polarised): 60 s on 16 vCPUs (AMD EPYC).", "r²SCAN single point with density of states (12 atoms, 72 k-points, 576-point k-mesh for the density of states, spin-polarised): 39 s on 16 vCPUs (AMD EPYC).", "r²SCAN+SOC single point with density of states (12 atoms, 72 k-points, 576-point k-mesh for the density of states): 91 s on 16 vCPUs (AMD EPYC).", "Together these used 3.2 vCPU-hours."]}}